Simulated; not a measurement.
{"material": "amorphous Ge₃₈Sb₁₄Te₄₈", "family": "selector and phase-change alloys", "design": {"base": "Te", "second": "Ge", "second_percent": 38, "third": "Sb", "third_percent": 14, "fourth": null, "fourth_percent": 0}, "nominal_atomic_percent": {"Ge": 38.0, "Sb": 14.0, "Te": 48.0}, "method": "One cell of this glass, which learned potentials quenched from the melt and DFT then relaxed. One cell's values scatter about the glass's. The melts were cooled under a load, which was chosen to bring six trial glasses near their measured densities. So fast a quench leaves more disorder than a real glass has, and the composition may really crystallise or unmix. The cells were relaxed in r²SCAN+rVV10 at one k-point, without spin, first by VASP and then more tightly by our DFT code, which moved this cell's atoms by up to 0.05 Å. The density, the neighbours, the spectrum and HSE06's levels are our DFT code's, of the cells as it left them. The moduli, the formation energy and any dielectric constant are VASP's, of the cells as VASP had left them. A cell counts as relaxed if no force is over 0.15 eV/Å. A learned potential proposes how the ions follow a strain or a field, and directions in which it slides are pinned. That can leave one cell's modulus a fifth too high. The moduli are Voigt's averages, an upper bound. Neighbours are counted within 0.4 Å of the sum of their covalent radii but not across four-membered rings, and their means are over the atoms. The mean bond length averages each kind of bond's median. The formation energy is from the elements' crystals and molecules, whose runs had their own cutoff and k-meshes, with no correction. The electrons' responses are plain r²SCAN's. The spectrum is our DFT code's, of independent electrons on a 2×2×2 mesh, with the empty bands raised by HSE06's shift. Tauc's line is fitted where α is 100,000 to 400,000 per cm. The index is at 1550 nm, from that spectrum alone. The index leaves out the defects' absorption, below the Tauc gap or under 0.25 eV in r²SCAN. A nearly gapless cell's index can be a fifth from the others'. In plain r²SCAN this cell's gap is 0.28 eV at Γ, but 0.06 eV on the spectrum's mesh, so a gap at Γ overstates its band gap.", "check_against_measurements": {"summary": "Against measurements on chalcogenide films and glasses, this method's mean error, and its root-mean-square error in a change, were: density 3% low and 4% (32 cases, and 1 with no value); Young's modulus 14% low and 20% (32 cases); index 7% high and 11% (18 cases); dielectric constant κ 4% high and 24% (8 cases, and 2 with no value); Tauc gap 22% low and 29% (27 cases). Over amorphous materials of all sorts, they were 1% high and 2% for 50 bond lengths, and 1% high and 13% for 53 coordination numbers. Between like materials the Tauc gap did no better than predicting no change. There were too few cases to judge dielectric constant κ. No formation energy or thermal conductivity was compared. The check didn't have our DFT code's relaxation, spectra and levels, so the errors with those are untested.", "properties": {"density": {"bar": "met", "least_change_taken_as_resolved": "10%"}, "Young's modulus": {"bar": "missed, with an error in a change of 20%, against a bar of 13% and 44% for predicting no change", "least_change_taken_as_resolved": "22%"}, "refractive index": {"bar": "missed, with an error in a change of 11%, against a bar of 3.5% and 22% for predicting no change", "least_change_taken_as_resolved": "13%"}, "mean bond length": {"bar": "missed, with an error in a change of 2.7% among films, against a bar of 2% and 22% for predicting no change", "least_change_taken_as_resolved": "4%"}, "mean coordination number": {"bar": "missed, with an error in a change of 13% (15% among films), against a bar of 10% and 69% for predicting no change", "least_change_taken_as_resolved": "17%"}}, "failed": {"Tauc gap, between like materials": "an error in a change of 29%, against a bar of 9% and 24% for predicting no change"}}, "atoms_in_the_cell": {"Ge": 38, "Sb": 14, "Te": 48}, "density_g_per_cm3": 5.637, "youngs_modulus_gpa": null, "mean_coordination": 2.88, "mean_bond_length_angstrom": 2.75, "formation_energy_ev_per_atom": 0.061, "refractive_index": 4.744, "tauc_gap_ev": 0.503, "bulk_modulus_gpa": null, "shear_modulus_gpa": null, "hse06_gap_between_levels_at_gamma_ev": 0.387, "failures": ["It gave no response to a field. As VASP had left it, its gap in r²SCAN is under 0.25 eV, which is too narrow for a finite field."], "structure_from_the_learned_potential": {"cubic_cell_side_angstrom": 14.589, "positions_angstrom": {"Ge": [[2.441, 4.382, 7.776], [3.898, 4.346, 14.471], [6.437, 0.008, 3.699], [0.821, 13.642, 2.756], [13.552, 3.081, 12.567], [1.436, 3.427, 4.936], [11.915, 3.674, 10.261], [14.481, 6.305, 6.153], [13.324, 3.172, 2.302], [6.932, 13.914, 0.023], [0.315, 12.363, 6.922], [4.374, 13.799, 7.643], [8.334, 2.361, 1.781], [10.602, 13.354, 13.6], [9.731, 7.458, 8.608], [2.302, 8.14, 13.464], [14.112, 10.956, 0.32], [8.821, 13.887, 3.989], [3.167, 10.035, 3.058], [10.704, 7.263, 6.181], [9.012, 11.362, 3.558], [5.537, 10.608, 9.244], [10.988, 4.723, 6.872], [12.949, 1.246, 6.946], [6.748, 10.629, 2.776], [14.485, 0.597, 10.185], [11.432, 5.601, 13.828], [4.409, 6.631, 10.411], [6.17, 4.658, 7.435], [5.065, 0.688, 5.626], [2.455, 10.973, 11.154], [13.736, 11.414, 12.466], [6.189, 6.917, 3.213], [6.107, 1.413, 1.636], [3.55, 2.168, 4.283], [7.949, 5.744, 8.994], [12.557, 8.734, 3.172], [2.012, 2.81, 0.737]], "Sb": [[8.386, 4.376, 0.062], [9.628, 0.517, 6.3], [8.708, 13.221, 8.327], [7.112, 2.154, 6.529], [8.107, 3.541, 4.223], [3.935, 0.738, 11.793], [3.245, 8.24, 7.014], [10.613, 10.13, 1.782], [14.086, 9.963, 5.03], [10.996, 8.002, 12.698], [10.902, 11.426, 7.629], [8.152, 8.389, 12.285], [6.025, 9.568, 0.422], [7.148, 12.82, 11.058]], "Te": [[1.071, 2.808, 10.932], [13.412, 4.121, 7.748], [10.476, 5.467, 1.668], [12.658, 6.215, 4.022], [13.154, 8.475, 7.272], [8.659, 0.295, 12.368], [12.32, 13.119, 5.804], [2.958, 0.719, 2.08], [5.221, 12.674, 2.428], [1.808, 6.806, 9.0], [10.182, 0.559, 2.064], [5.206, 3.716, 2.902], [8.735, 9.59, 9.784], [1.141, 4.607, 2.481], [4.339, 9.062, 11.875], [12.568, 12.241, 1.967], [10.486, 3.272, 12.989], [5.499, 2.63, 13.15], [11.928, 0.815, 9.777], [1.932, 11.742, 0.753], [5.601, 9.208, 4.635], [3.886, 7.908, 1.303], [7.154, 5.832, 11.512], [14.303, 1.435, 4.256], [14.319, 1.565, 0.187], [11.336, 11.634, 11.599], [4.935, 12.911, 13.046], [8.575, 11.708, 14.404], [10.909, 3.068, 4.834], [9.522, 3.521, 8.844], [11.71, 6.811, 10.245], [2.886, 10.952, 8.463], [4.075, 5.607, 5.852], [0.703, 13.557, 12.073], [2.643, 5.578, 12.434], [5.941, 0.483, 9.687], [8.108, 6.204, 5.169], [8.053, 7.812, 1.3], [6.444, 12.08, 7.018], [9.271, 9.986, 5.806], [13.996, 5.481, 13.499], [0.234, 9.437, 11.196], [5.858, 8.13, 8.253], [2.166, 12.662, 4.935], [4.565, 3.738, 9.377], [13.961, 8.421, 0.961], [1.532, 8.178, 4.284], [0.926, 0.373, 7.783]]}}, "structure_relaxed_by_dft": {"cubic_cell_side_angstrom": 14.611, "positions_angstrom": {"Ge": [[2.519, 4.437, 7.675], [3.867, 4.115, 14.448], [6.396, 0.033, 3.66], [0.837, 13.628, 2.93], [13.469, 3.006, 12.801], [1.615, 3.801, 4.972], [11.999, 3.544, 10.327], [14.539, 6.39, 5.999], [13.419, 3.363, 2.416], [7.083, 14.019, 14.492], [0.264, 12.455, 7.044], [4.244, 13.704, 7.39], [8.31, 2.268, 1.724], [10.642, 13.45, 13.485], [9.733, 7.486, 8.626], [2.36, 8.137, 13.642], [14.085, 11.087, 0.33], [8.772, 13.915, 4.0], [3.277, 9.9, 3.122], [10.824, 7.239, 6.236], [9.033, 11.424, 3.554], [5.554, 10.612, 9.19], [10.96, 4.654, 6.91], [13.136, 1.496, 6.893], [6.744, 10.696, 2.847], [14.445, 0.583, 10.303], [11.404, 5.596, 13.866], [4.375, 6.573, 10.496], [6.153, 4.659, 7.45], [5.135, 0.763, 5.635], [2.52, 10.936, 11.29], [13.795, 11.467, 12.484], [6.382, 6.885, 3.166], [6.02, 1.451, 1.63], [3.633, 2.334, 4.39], [8.036, 5.634, 9.032], [12.514, 8.822, 3.136], [1.889, 2.665, 0.697]], "Sb": [[8.348, 4.314, 0.054], [9.67, 0.464, 6.305], [8.653, 13.186, 8.27], [7.196, 2.174, 6.545], [8.124, 3.546, 4.181], [3.893, 0.683, 11.715], [3.134, 8.27, 7.078], [10.601, 10.21, 1.702], [14.184, 10.092, 4.832], [11.052, 8.021, 12.687], [10.928, 11.423, 7.589], [8.198, 8.421, 12.289], [6.19, 9.641, 0.452], [7.078, 12.758, 11.047]], "Te": [[0.911, 2.84, 11.081], [13.434, 4.196, 7.773], [10.441, 5.332, 1.674], [12.62, 6.28, 3.991], [13.305, 8.636, 7.147], [8.626, 0.286, 12.223], [12.33, 13.11, 5.773], [2.899, 0.774, 2.291], [5.161, 12.681, 2.485], [1.791, 6.721, 9.033], [10.178, 0.508, 2.05], [5.268, 3.793, 2.868], [8.659, 9.606, 9.766], [1.289, 4.674, 2.366], [4.341, 8.979, 11.942], [12.502, 12.335, 1.979], [10.491, 3.23, 13.015], [5.51, 2.641, 12.899], [11.885, 0.755, 10.051], [1.861, 11.861, 0.94], [5.648, 9.117, 4.651], [4.041, 7.906, 1.321], [7.188, 5.881, 11.532], [14.455, 1.687, 4.458], [14.139, 1.433, 0.399], [11.413, 11.633, 11.563], [4.947, 12.969, 13.085], [8.598, 11.753, 14.259], [10.93, 3.043, 4.821], [9.584, 3.42, 8.941], [11.784, 6.93, 10.219], [2.853, 10.929, 8.586], [4.016, 5.673, 5.699], [0.708, 13.623, 12.198], [2.628, 5.596, 12.605], [5.797, 0.279, 9.595], [8.221, 6.22, 5.13], [8.182, 7.83, 1.252], [6.428, 12.008, 6.898], [9.354, 9.938, 5.733], [13.991, 5.424, 13.671], [0.275, 9.417, 11.325], [5.717, 8.063, 8.286], [2.223, 12.645, 5.105], [4.524, 3.638, 9.319], [13.802, 8.537, 0.826], [1.444, 8.124, 4.075], [0.933, 0.408, 7.904]]}}, "structure_as_vasp_had_left_it": {"cubic_cell_side_angstrom": 14.623, "positions_angstrom": {"Ge": [[2.518, 4.436, 7.687], [3.875, 4.144, 14.466], [6.404, 0.038, 3.666], [0.837, 13.646, 2.933], [13.493, 3.01, 12.798], [1.601, 3.798, 4.983], [12.014, 3.555, 10.335], [14.548, 6.384, 6.02], [13.418, 3.347, 2.412], [7.067, 14.017, 14.52], [0.289, 12.442, 7.049], [4.253, 13.699, 7.399], [8.325, 2.285, 1.712], [10.645, 13.46, 13.509], [9.74, 7.497, 8.64], [2.355, 8.153, 13.637], [14.097, 11.091, 0.333], [8.783, 13.929, 4.006], [3.255, 9.952, 3.123], [10.834, 7.257, 6.243], [9.039, 11.43, 3.56], [5.577, 10.593, 9.197], [10.965, 4.658, 6.916], [13.15, 1.469, 6.903], [6.747, 10.698, 2.848], [14.472, 0.587, 10.305], [11.429, 5.602, 13.883], [4.383, 6.576, 10.49], [6.167, 4.678, 7.445], [5.136, 0.762, 5.643], [2.526, 10.951, 11.282], [13.81, 11.48, 12.497], [6.347, 6.897, 3.186], [6.033, 1.458, 1.628], [3.628, 2.336, 4.396], [8.046, 5.637, 9.039], [12.52, 8.824, 3.14], [1.896, 2.682, 0.699]], "Sb": [[8.361, 4.339, 0.039], [9.688, 0.474, 6.314], [8.664, 13.203, 8.29], [7.201, 2.179, 6.556], [8.126, 3.551, 4.179], [3.897, 0.698, 11.723], [3.136, 8.266, 7.052], [10.6, 10.205, 1.701], [14.175, 10.109, 4.85], [11.067, 8.031, 12.705], [10.936, 11.426, 7.616], [8.201, 8.425, 12.319], [6.176, 9.641, 0.45], [7.093, 12.78, 11.059]], "Te": [[0.931, 2.848, 11.077], [13.445, 4.195, 7.771], [10.456, 5.345, 1.681], [12.629, 6.28, 4.005], [13.304, 8.636, 7.168], [8.628, 0.296, 12.245], [12.33, 13.128, 5.795], [2.908, 0.778, 2.286], [5.177, 12.696, 2.469], [1.788, 6.73, 9.029], [10.187, 0.509, 2.045], [5.267, 3.799, 2.866], [8.661, 9.619, 9.791], [1.274, 4.683, 2.379], [4.352, 8.99, 11.943], [12.509, 12.334, 1.99], [10.516, 3.233, 13.029], [5.518, 2.652, 12.926], [11.907, 0.756, 10.057], [1.868, 11.859, 0.936], [5.636, 9.146, 4.67], [4.019, 7.923, 1.331], [7.191, 5.883, 11.543], [14.453, 1.661, 4.448], [14.164, 1.431, 0.387], [11.425, 11.642, 11.575], [4.938, 12.982, 13.09], [8.598, 11.753, 14.27], [10.936, 3.04, 4.822], [9.596, 3.415, 8.953], [11.798, 6.933, 10.231], [2.857, 10.928, 8.569], [3.994, 5.669, 5.681], [0.728, 13.631, 12.198], [2.63, 5.605, 12.605], [5.804, 0.285, 9.597], [8.226, 6.226, 5.125], [8.169, 7.825, 1.262], [6.449, 12.012, 6.903], [9.358, 9.945, 5.747], [14.019, 5.43, 13.678], [0.278, 9.423, 11.336], [5.727, 8.043, 8.271], [2.24, 12.643, 5.097], [4.539, 3.65, 9.326], [13.825, 8.536, 0.833], [1.444, 8.154, 4.103], [0.951, 0.396, 7.905]]}}, "notes_on_the_results": {"why_null": "Values of youngs_modulus_gpa, bulk_modulus_gpa and shear_modulus_gpa that aren't known to be sound are left out."}, "run_times": ["melt and quench on a learned NEP in LAMMPS, and an anneal on PET-MAD-S 1.6, 6 runs (100 atoms): 837 to 1,148 s each on 4 vCPUs (AMD EPYC).", "r²SCAN+rVV10 relaxation in our DFT code, 6 runs (100 atoms): 70 to 180 s each on 8 vCPUs (AMD EPYC).", "r²SCAN optical spectrum and HSE06 levels in our DFT code, 6 runs (100 atoms): 100 to 307 s each on 16 vCPUs (AMD EPYC)."]}